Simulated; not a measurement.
{"formula": "Si2ON2", "space_group": "Cmc2_1", "property": "a dopant's or impurity's charge states, levels and formation energy", "of": {"defect": "Sc on Si's site"}, "series": ["Guests on Si's site in Si2ON2 (Cmc2_1)", "Sc on Si's site in different crystals"], "results": {"r²SCAN": {"method": {"name": "r²SCAN supercell at one k-point, searched from several starting structures in PBEsol, corrected for its size, and set against HSE06's band edges, with the energies of the states that are stable or nearly so from a larger supercell of 160 atoms", "program": "VASP 6.6.1 for the supercells and the alignment of the band edges, and our DFT code for the host's permittivities, gap in HSE06 and competing phases, with our own scripts for the search, the relaxations and the size correction", "known_error": "As it's run here, 23 levels of single acceptors were 0.20 eV from measured ones on average, or 48% of their mean depth, and mostly too deep. It gave no value for 1 more, which may be the harder ones. The tests of the method as it's run here weren't blind: the calculation, and our rules for which values count, were refined after results on those cases had been seen, though nothing was fitted to them. With earlier builds and no larger supercell, a blind test missed our pass mark on 15 acceptors, whose depths were 0.20 eV from measured ones on average (75% of the mean depth), and mostly too large. Localised holes have come out as much as 0.8 eV too deep, which for Zn in Ga₂O₃ was 108% of the measured depth. Formation energies were checked only for 8 interstitial 3d metals in Si, and were 0.43 eV (16%) from measured ones on average, and mostly too low.", "formation_energies": "They are VASP's, all lowered by 0.16 eV, which is our DFT code's difference from it on single points at a charge of −1, each with its own elements. That is because VASP's PAW files here are lighter."}, "values": {"host_band_gap_in_HSE06_eV": 6.62, "stable_charges": [0, -1, -3], "further_charges_may_be_stable": true, "transition_levels": [{"charges": "0/-1", "rests_on": "the carrier's orbital in the distorted cell without it, which avoids self-interaction", "above_valence_band_eV": 1.39, "below_conduction_band_eV": 5.23, "kind": "hole localised at the defect"}, {"charges": "-1/-3", "above_valence_band_eV": 6.24, "below_conduction_band_eV": 0.38}], "formation_energy_with_fermi_level_at_valence_band_top_eV": {"0": 4.31, "-1": 5.7, "-2": 12.49, "-3": 18.18}, "formation_energy_with_fermi_level_in_mid_gap_eV": 2.39, "growth_for_these_energies": {"favours_the_defect": "most", "chemical_potentials_from_elements_at_0_K_eV": {"Sc": -3.87, "Si": -1.6}, "in_equilibrium_with": ["N₂ gas at 1000 K and 1 bar", "solid Si₃N₄ from the Materials Project", "solid Sc₂O₃ from the Materials Project"]}, "unpaired_electrons": {"0": 1, "-1": 0, "-3": 0}, "capture_of_a_carrier": {"charge_before": 0, "captures": "electron", "zero_phonon_line_eV": 5.23, "relaxation_energy_eV": 1.07, "mean_phonon_energy_meV": 85, "huang_rhys_factor": 12.6, "classical_barrier_to_nonradiative_capture_eV": 4.02, "emission_peak_if_radiative_eV": 4.15, "emission_width_at_300_K_eV": 0.74}}, "bader_charges": {"method": "Bader's partition of r²SCAN's density in our DFT code, on VASP's structures and spins, in units of e. They are usually much smaller than formal charges.", "by_the_cell's_charge": {"−1": {"guest": 1.97, "atom_that_it_replaces": 3.26, "nearest_neighbours": [{"element": "O", "count": 1, "mean_charge": -1.55, "in_the_perfect_crystal": -1.7}, {"element": "N", "count": 3, "mean_charge": -2.28, "in_the_perfect_crystal": -2.41}]}, "−3": {"guest": 1.89, "atom_that_it_replaces": 3.26, "nearest_neighbours": [{"element": "O", "count": 1, "mean_charge": -1.59, "in_the_perfect_crystal": -1.7}, {"element": "N", "count": 3, "mean_charge": -2.3, "in_the_perfect_crystal": -2.41}]}}}, "second_code": {"method": "Our DFT code repeated the stable states in r²SCAN as single points on VASP's structures and spins, with its own PAW files and its own energies of the elements. It then searched each for a lower electronic state, with the spin free and the atoms held. The structures, the band edges, any change in a larger supercell and any hydrogen-like estimate are taken from the first calculation, so those aren't checked. For a localised carrier only the closed shell at its structure was repeated, since its energy is taken from that.", "levels_above_valence_band": {"(0/−1)": {"VASP_eV": 1.39, "dft_eV": 1.39, "difference_as_percent_of_the_gap": -0.1}, "(−1/−3)": {"VASP_eV": 6.24, "dft_eV": 6.25, "difference_as_percent_of_the_gap": 0.2}}, "formation_energy_from_the_elements_in_mid_gap": {"dft_eV": 0.13, "difference_as_percent": -54.9}, "search_by_charge": {"−1": "It found no state more than 0.05 eV lower.", "−3": "It found no state more than 0.05 eV lower."}}, "g0w0": {"method": "Our DFT code ran G₀W₀ from r²SCAN, without spin–orbit coupling, on the host's own cell, with a k-mesh of 3×3×3, and on the defect's closed shells, with the supercell's 80 sites and one k-point. A closed shell's quasiparticle gives the level with the atoms held, and our own code corrects that for the cell's size, taking its charge as a point. VASP's energy of the relaxation that follows is added where an electron leaves, and subtracted where one arrives. A level that takes several electrons at once is the mean of its steps. These levels weren't converged in the cell's size or checked against measurements, and a d or f level can depend strongly on the functional from which G₀W₀ starts.", "host's_gap_eV": 7.62, "levels": {"(−1/−3)": {"r²SCAN's_level_as_percent_of_HSE06's_gap": 94, "G₀W₀'s_level_above_its_valence_band_eV": 7.07, "as_percent_of_its_gap": 93, "steps": [{"from_charge": -1, "to_charge": -2, "G₀W₀'s_level_with_the_atoms_held_eV": 8.88, "r²SCAN's_relaxation_energy_eV": 0.99, "change_in_a_larger_supercell_eV": 0.02}, {"from_charge": -3, "to_charge": -2, "G₀W₀'s_level_with_the_atoms_held_eV": 4.14, "r²SCAN's_relaxation_energy_eV": 2.01, "change_in_a_larger_supercell_eV": 0.09}]}}}}, "HSE06": {"method": {"name": "HSE06 supercell at one k-point, with the atoms relaxed from where r²SCAN left them after a search in PBEsol, and corrected for its size, with r²SCAN's changes of energy in a larger supercell of 160 atoms", "program": "Our DFT code, after the semilocal runs in VASP 6.6.1, with our own scripts for the search, the relaxations and the size correction", "known_error": "As it's run here, 22 levels of single acceptors were 0.12 eV from measured ones on average, or 29% of their mean depth. It gave no value for 2 more, which may be the harder ones. The tests of the method as it's run here weren't blind: the calculation, and our rules for which values count, were refined after results on those cases had been seen, though nothing was fitted to them. It usually binds a localised hole less deeply than the study in r²SCAN does."}, "values": {"host_band_gap_eV": 6.6, "stable_charges": [1, 0, -1, -3], "further_charges_may_be_stable": true, "transition_levels": [{"charges": "+1/0", "above_valence_band_eV": 0.16, "below_conduction_band_eV": 6.44}, {"charges": "0/-1", "above_valence_band_eV": 0.8, "below_conduction_band_eV": 5.8}, {"charges": "-1/-3", "above_valence_band_eV": 6.18, "below_conduction_band_eV": 0.41}], "capture_of_a_carrier": {"charge_before": 0, "captures": "electron", "zero_phonon_line_eV": 5.8, "relaxation_energy_eV": 1.2, "mean_phonon_energy_meV": 86, "huang_rhys_factor": 13.9, "classical_barrier_to_nonradiative_capture_eV": 4.42, "emission_peak_if_radiative_eV": 4.6, "emission_width_at_300_K_eV": 0.78}}}, "DD-RSH-CAM": {"method": {"name": "DD-RSH-CAM supercell at one k-point, with the atoms relaxed from where r²SCAN left them after a search in PBEsol, and corrected for its size, with r²SCAN's changes of energy in a larger supercell of 160 atoms", "program": "Our DFT code, after the semilocal runs in VASP 6.6.1, with our own scripts for the search, the relaxations and the size correction", "known_error": "As it's run here, 20 levels of single acceptors were 0.53 eV from measured ones on average, or 122% of their mean depth, and mostly too deep. We count that as a miss. It gave no value for 4 more, which may be the harder ones. The tests of the method as it's run here weren't blind: the calculation, and our rules for which values count, were refined after results on those cases had been seen, though nothing was fitted to them. Localised holes have come out over 1 eV too deep, which for Li in MgO is over 150% of the measured depth."}, "values": {"host_band_gap_eV": 8.13, "stable_charges": [1, 0, -1, -3], "further_charges_may_be_stable": true, "transition_levels": [{"charges": "+1/0", "above_valence_band_eV": 1.18, "below_conduction_band_eV": 6.95}, {"charges": "0/-1", "above_valence_band_eV": 1.91, "below_conduction_band_eV": 6.21}, {"charges": "-1/-3", "above_valence_band_eV": 7.36, "below_conduction_band_eV": 0.77}], "capture_of_a_carrier": {"charge_before": 0, "captures": "electron", "zero_phonon_line_eV": 6.21, "relaxation_energy_eV": 1.31, "mean_phonon_energy_meV": 89, "huang_rhys_factor": 14.8, "classical_barrier_to_nonradiative_capture_eV": 4.58, "emission_peak_if_radiative_eV": 4.9, "emission_width_at_300_K_eV": 0.83}}}}, "formation_energy_from_the_elements_in_mid_gap": {"about": "The guest comes from its element at 0 K, and any atom that it replaces returns to its own, so no compound limits their chemical potentials. The Fermi level is in the middle of HSE06's gap, and each method has its own lowest charge there. The elements have r²SCAN's structures and magnetic orders in each method, but for weak moments and moves worth under 0.05 eV, and any change that r²SCAN found in a larger supercell is added in each. Unless it's noted otherwise, the r²SCAN and rev-vdW-DF2 values are VASP's, shifted by our DFT code's difference from it on single points in r²SCAN. The HSE06 value comes from the same code and supercells as its levels, with no dispersion forces. The rev-vdW-DF2 value comes from single points in VASP on r²SCAN's structures and spins, at each charge within 0.5 eV of the lowest in r²SCAN. HSE06's and rev-vdW-DF2's formation energies haven't been checked against measurements. HSE06's value rests on elemental Sc, and a hybrid is poorly suited to a metal with partly filled d bands.", "r²SCAN": {"program": "VASP, shifted towards our DFT code", "charge": -1, "energy_eV": 0.13}, "HSE06": {"program": "our DFT code", "charge": -1, "energy_eV": 0.07, "by_charge_with_fermi_level_at_valence_band_top_eV": {"+1": 2.41, "0": 2.57, "−1": 3.37, "−3": 15.73}}, "rev-vdW-DF2": {"program": "VASP, shifted towards our DFT code", "charge": -1, "energy_eV": -0.06}, "agreement": {"on_the_sign": "too near zero to tell", "spread_eV": 0.19}}, "explaining_quantities": {"about": "These are for the first supercell, and the charges that came out stable, except those whose energy is only an estimate. Each functional relaxes from the last one's structure, and stops once it's predicted to gain under 8 meV more (16 in r²SCAN, after its first step), so distances may be a few hundredths of an Å off its own minimum, or still the last one's. One k-point can split bonds that should be equal, by as much as 6% for a soft centre in a narrow gap, and so a splitting of that size doesn't show a real distortion. A guest's move off its site may be false too. Orbitals are Kohn–Sham ones at the supercell's one k-point, which misses the band edges, and count from that functional's own valence-band top with no correction for the cell's charge, so they aren't transition levels. The nearest atoms needn't all be bonded.", "host_band_edges_on_r²SCAN's_structure_with_the_mean_potentials_aligned": {"r²SCAN": {"valence_band_top_eV": 0.0, "conduction_band_bottom_eV": 5.63}, "HSE06": {"valence_band_top_eV": -0.72, "conduction_band_bottom_eV": 5.9}}, "host_static_permittivity_in_r²SCAN_principal_values": [5.4, 6.1, 6.5], "r²SCAN": {"moments_and_shares": "within VASP's atomic spheres", "nearest_atoms_of_the_replaced_atom_Å": {"O": [1.62], "N": [1.72, 1.72, 1.73]}, "by_charge": {"0": {"nearest_atoms_Å": {"O": [1.88], "N": [1.98, 1.99, 2.19]}, "guest_off_its_site_Å": 0.42, "largest_move_of_a_host_atom_Å": 0.56, "percent_of_the_trapped_carrier_on_the_guest": 3}, "-1": {"nearest_atoms_Å": {"O": [1.92], "N": [2.0, 2.02, 2.04]}, "guest_off_its_site_Å": 0.23, "largest_move_of_a_host_atom_Å": 0.58, "the_cell's_moment_μB": 0, "highest_filled_orbital": {"eV": 0.11, "percent_on_the_guest": 2}, "lowest_empty_orbital": {"eV": 5.85, "percent_on_the_guest": 84}}, "-3": {"nearest_atoms_Å": {"N": [2.05, 2.06, 2.1], "O": [2.07]}, "guest_off_its_site_Å": 0.49, "largest_move_of_a_host_atom_Å": 1.77, "the_cell's_moment_μB": 0, "highest_filled_orbital": {"eV": 2.18, "percent_on_the_guest": 23}, "lowest_empty_orbital": {"eV": 5.48, "percent_on_the_guest": 65}}}}, "HSE06": {"moments_and_shares": "Hirshfeld's and Voronoi's, in our DFT code", "nearest_atoms_of_the_replaced_atom_Å": {"O": [1.62], "N": [1.72, 1.72, 1.73]}, "by_charge": {"+1": {"nearest_atoms_Å": {"O": [1.85], "N": [1.97, 2.08, 2.15]}, "guest_off_its_site_Å": 0.39, "largest_move_of_a_host_atom_Å": 0.58, "the_cell's_moment_μB": 2, "moment_on_the_guest_μB": 0.04, "highest_filled_orbital": {"eV": -0.2, "percent_on_the_guest": 0}, "lowest_empty_orbital": {"eV": 1.12, "percent_on_the_guest": 3}}, "0": {"nearest_atoms_Å": {"O": [1.87], "N": [1.97, 1.98, 2.19]}, "guest_off_its_site_Å": 0.42, "largest_move_of_a_host_atom_Å": 0.54, "the_cell's_moment_μB": 1, "moment_on_the_guest_μB": 0.02, "highest_filled_orbital": {"eV": -0.05, "percent_on_the_guest": 2}, "lowest_empty_orbital": {"eV": 1.5, "percent_on_the_guest": 2}}, "-1": {"nearest_atoms_Å": {"O": [1.89], "N": [1.99, 2.0, 2.02]}, "guest_off_its_site_Å": 0.22, "largest_move_of_a_host_atom_Å": 0.55, "the_cell's_moment_μB": 0, "highest_filled_orbital": {"eV": 0.1, "percent_on_the_guest": 1}, "lowest_empty_orbital": {"eV": 7.04, "percent_on_the_guest": 44}}, "-3": {"nearest_atoms_Å": {"N": [2.03, 2.05, 2.09], "O": [2.05]}, "guest_off_its_site_Å": 0.49, "largest_move_of_a_host_atom_Å": 1.76, "the_cell's_moment_μB": 0, "highest_filled_orbital": {"eV": 2.32, "percent_on_the_guest": 17}, "lowest_empty_orbital": {"eV": 6.52, "percent_on_the_guest": 34}}}}, "DD-RSH-CAM": {"moments_and_shares": "Hirshfeld's and Voronoi's, in our DFT code", "nearest_atoms_of_the_replaced_atom_Å": {"O": [1.61], "N": [1.72, 1.72, 1.73]}, "by_charge": {"+1": {"nearest_atoms_Å": {"O": [1.83], "N": [1.96, 2.09, 2.16]}, "guest_off_its_site_Å": 0.4, "largest_move_of_a_host_atom_Å": 0.58, "the_cell's_moment_μB": 2, "moment_on_the_guest_μB": 0.04, "highest_filled_orbital": {"eV": -0.22, "percent_on_the_guest": 0}, "lowest_empty_orbital": {"eV": 3.2, "percent_on_the_guest": 4}}, "0": {"nearest_atoms_Å": {"O": [1.86], "N": [1.97, 1.98, 2.19]}, "guest_off_its_site_Å": 0.42, "largest_move_of_a_host_atom_Å": 0.54, "the_cell's_moment_μB": 1, "moment_on_the_guest_μB": 0.02, "highest_filled_orbital": {"eV": -0.05, "percent_on_the_guest": 1}, "lowest_empty_orbital": {"eV": 3.67, "percent_on_the_guest": 3}}, "-1": {"nearest_atoms_Å": {"O": [1.88], "N": [1.99, 1.99, 2.02]}, "guest_off_its_site_Å": 0.22, "largest_move_of_a_host_atom_Å": 0.54, "the_cell's_moment_μB": 0, "highest_filled_orbital": {"eV": 0.12, "percent_on_the_guest": 1}, "lowest_empty_orbital": {"eV": 8.68, "percent_on_the_guest": 2}}, "-3": {"nearest_atoms_Å": {"N": [2.04, 2.05, 2.1], "O": [2.05]}, "guest_off_its_site_Å": 0.49, "largest_move_of_a_host_atom_Å": 1.77, "the_cell's_moment_μB": 0, "highest_filled_orbital": {"eV": 2.57, "percent_on_the_guest": 18}, "lowest_empty_orbital": {"eV": 8.21, "percent_on_the_guest": 28}}}}}, "structure": {"host": {"relaxed_in": "r²SCAN", "relaxed_by": "our DFT code", "cell": {"a": 8.885, "b": 5.501, "c": 4.856}, "sites": [["Si", "8b", 0.1768, 0.1507, 0], ["O", "4a", 0, 0.2111, 0.0515], ["N", "8b", 0.2182, 0.1241, 0.6551]], "starting_structure": "a measured one from the Crystallography Open Database"}, "defect_in_r²SCAN": {"supercell_vectors_Å": [[8.885, -5.501, 0.0], [-8.885, -5.501, 0.0], [0.0, -5.501, -9.712]], "the_16_nearest_atoms_from_the_guest_by_charge_Å": {"0": [["O", -1.74, 0.3, 0.65], ["N", 0.68, -0.55, -1.78], ["N", 1.46, 0.97, 0.95], ["N", 0.52, -1.93, 0.9], ["N", 1.08, 2.16, -1.51], ["Si", 1.61, 2.43, 0.13], ["Si", 1.58, 0.71, -2.37], ["Si", 0.22, -2.03, -2.37], ["Si", 1.62, 0.77, 2.59], ["Si", -3.16, -0.27, 0.19], ["Si", 0.21, -2.0, 2.6], ["O", -1.35, -2.26, -2.01], ["N", 0.64, -0.49, 3.3], ["Si", 1.47, -3.15, 0.08], ["N", -3.36, -0.47, -1.51], ["N", 0.59, 3.62, 0.88]], "-1": [["O", -1.77, 0.57, 0.47], ["N", 0.58, -0.34, -1.89], ["N", 1.42, 1.17, 0.83], ["N", 0.37, -1.84, 0.79], ["Si", 1.5, 0.92, -2.47], ["Si", 0.14, -1.83, 2.44], ["Si", 1.56, 2.62, 0.01], ["Si", 1.57, 0.94, 2.46], ["Si", 0.17, -1.83, -2.47], ["N", 1.08, 2.41, -1.66], ["Si", -3.17, -0.06, 0.08], ["Si", 1.38, -2.92, 0.01], ["N", 0.58, -0.31, 3.17], ["O", -1.41, -2.1, -2.17], ["N", 1.04, -3.1, -1.68], ["O", -1.43, -2.07, 2.82]], "-3": [["N", 0.8, -1.77, 0.65], ["N", 1.5, 1.23, 0.71], ["O", -1.06, -0.5, 1.71], ["N", 0.76, -0.24, -1.95], ["Si", -2.58, -0.05, -0.25], ["Si", 0.29, -1.69, 2.26], ["Si", 1.83, 0.98, 2.32], ["Si", 0.43, -1.74, -2.59], ["Si", 1.8, 2.64, -0.11], ["Si", 1.71, 0.96, -2.57], ["N", 1.02, -0.3, 3.13], ["Si", 1.73, -2.87, -0.13], ["N", 1.38, 2.48, -1.79], ["O", -1.16, -2.09, -2.4], ["N", -3.0, -1.61, 0.55], ["Si", -2.39, -1.6, 2.19]]}}}, "notes": {"on all the methods": ["Charges from +1 to −5 were calculated, in a supercell of 80 atoms whose images lie 10.4 Å apart. There, at one mean-value k-point, away from Γ, VASP relaxed 71 defect structures with PBEsol, and then, with r²SCAN, the best at each charge that the defect held. A relaxation stops, often at its first step in the second functional, once it is predicted to gain under 4 meV more in the first or 8 meV in the second (16 after its first step), and that gain is counted. One that runs out of steps may have up to 50 meV left. The size correction (after Kumagai and Oba) uses a static permittivity of 5.4 to 6.5 by axis. Of the structures in PBEsol, 16 began from random distortions, at charges of −1 and −3. Where PBEsol left other forms near the best there, the lowest few were relaxed in r²SCAN too. Last, three in PBEsol began from the best structure of a nearby charge. That stage, with its finds carried to nearby charges, lowered the first supercell's own state by 0.07 eV at −3.", "Only the nearest neighbours are listed, so longer bonds may be left out.", "Every value leaves out spin–orbit coupling, which in r²SCAN hardly changes the host's gap.", "The host was relaxed with its symmetry kept. On a coarser k-mesh that both codes took, VASP's gap with the supercell's PAW files differs from our DFT code's in HSE06 by +0.005 eV (+0.1%), and in DD-RSH-CAM by +0.015 eV (+0.2%).", "DD-RSH-CAM's share of exact exchange comes from the electronic permittivity in r²SCAN, and wasn't made self-consistent. Fitted to the screening in the random-phase approximation on r²SCAN's bands, its inverse range is 1.41 Å⁻¹.", "The search can still miss a lower structure. In 91 settled defects of a random sample, twelve further random starting structures at each charge that they held lowered the least energy at some Fermi level by over 0.1 eV in 11, in r²SCAN's first supercell. The median of those falls was 0.4 eV (17% of the gap), and the largest 1.9 eV. Counting unstable charges too, 27 of 424 states fell by over 0.1 eV. This record's values include no such further random structures.", "At a charge of −3, the stage with random starts replaced the search's earlier state, for a gain of under 0.5 eV. That earlier state didn't go on to any larger supercell or hybrid, where it could be the lower. ", "To scale any error here, 0.1 eV is 1.5% of this crystal's gap in HSE06. The tests and other runs of ours that the methods' notes cite mostly used earlier builds of the programs."], "on r²SCAN": ["Aligned by the mean electrostatic potential, HSE06's valence-band top lies 0.72 eV below r²SCAN's, and its conduction-band bottom 0.27 eV above r²SCAN's, whose gap is 5.63 eV with the supercell's settings. Unless it is said below, a deep level stays put while those edges move, so its depth changes by that edge's shift.", "With r²SCAN, VASP also relaxed the states that are stable or nearly so in a larger supercell, of 160 atoms whose images lie 13.2 Å apart, and corrected them likewise. That changed their energies by −0.06 eV at 0 with the hole trapped, −0.11 eV at −1, −0.09 eV at −2 and 0.00 eV at −3. The results include those changes, while the structures and the relaxation that follows a capture are the first cell's. Any other charge takes the change of the nearest one that was repeated without a trapped carrier. Counting from the valence-band top, the first cell alone gave (0/−1) at 1.44 eV; (−1/−3) at 6.19 eV. A still larger cell might move the formation energy by up to as much again, either way.", "At the level (0/−1) the hole is localised on a single N (one with 1 Sc and 2 Si neighbours). Its energy is taken from the orbital that it empties, in the distorted cell with that orbital filled, since r²SCAN would spread it out, and moves with the valence-band top from r²SCAN to HSE06. The level (−1/−3) takes more than one electron at once (negative U), and there the charge −2 lies 0.55 eV higher. It isn't known whether the defect can turn positive, since no starting structure put a second hole into the first one's distortion.", "At a charge of −1, it has 1 O at 1.92 Å and 3 N at 2.00 to 2.04 Å, where Si had 1 O at 1.62 Å and 3 N at 1.72 Å. At a charge of −3, it has 3 N at 2.05 to 2.10 Å and 1 O at 2.07 Å, where Si had 1 O at 1.62 Å and 3 N at 1.72 Å, and lies 0.5 Å off the site, and one O atom has moved 1.8 Å off its site. At a charge of 0 the defect has the localised hole. 72% of its orbital is on one N. The N's 2 bonds to Si, of 1.67 Å, lengthen by 0.07 Å, and its bond to Sc, of 2.04 Å, lengthens by 0.16 Å.", "At a charge of 0 the defect can capture an electron from the conduction-band bottom, which frees 5.23 eV. The atoms then move, by 2.0 amu^½ Å in mass-weighted distance, and give 1.07 eV to phonons, so the emission peaks at 4.15 eV. Of that relaxation, 0.30 eV is the correction for the cell's size, mostly for the ions' polarisation beyond it. The motion and its forces are only those within the cell. By the forces that set off that motion, the phonons' mean energy is 85 meV, and so the Huang–Rhys factor is 13. That makes the band 0.71 eV wide at half its height in the cold, and 0.74 eV at 300 K. The two states' parabolas cross 4.0 eV up, which is the classical barrier to capture without light. Any error in HSE06's gap passes into these energies. Stiff modes rule the phonons' mean energy, so the Huang–Rhys factor is a lower bound. The electron is taken from its band's edge, though by this method it first traps itself in this crystal, by perhaps 0.17 eV, which would lower the zero-phonon line by as much. In our tests of an earlier version of this method in GaN, emission peaks were 0.15 to 0.9 eV too low, or 4 to 26% of its gap.", "Where Sc has a partly filled d or f shell, its levels are less sure, since r²SCAN misplaces such a shell.", "By this method a hole also traps itself in the perfect crystal, by 0.26 eV, so no more than the rest of its depth binds it to the defect.", "With the Fermi level at the valence-band top, the formation energy is 26.05 eV at a charge of −4 and 33.50 eV at −5. By these runs those charges are never stable, and in a larger cell the defect may not keep them.", "N₂ and O₂ are taken as no richer than at 1000 K and 1 bar, and all else is at 0 K. With the Fermi level less than 0.92 eV below the conduction-band bottom its energy is below zero, so it would form until it had pushed the Fermi level back.", "The supercell's shape and volume were held, and the strain around this Sc reaches its images, so the formation energies may be too high or too low.", "The size correction reaches 2.5 eV in the first supercell, so the energy at a charge of −3 is less sure. HSE06 often makes so wide a gap too narrow, by a few tenths of an eV or, in the widest, by over 2 eV, so levels may lie further from one edge or both than is given, and one just inside the true gap may be missed. The edges' error also passes into the formation energies of charged states, and of those with a shallow or localised carrier.", "The chemical potentials rest on energies at 0 K in r²SCAN, by our DFT code, of the elements, the host and any competing phases, each relaxed within its symmetry and searched for lower magnetic states in small cells. Those phases were picked from lists of known and predicted crystals by earlier calculations and learned potentials' estimates, so one may have been missed. Unmeasured cells that seem to be only the host with a little of the guest weren't counted."], "on HSE06": ["Our DFT code then relaxed the perfect cell and eight of the defect's structures in HSE06, on the same lattice. The perfect cell's atoms hardly moved. The valence-band top and the gap of 6.60 eV are HSE06's by our DFT code for the crystal's own cell, whose atoms were relaxed likewise, but on a k-mesh and with its symmetry kept. That narrowed the gap by 0.02 eV.", "At each structure's end our DFT code searched for a lower electronic state, with the net spin free. The atoms were held in that search, so it can miss a state that is lower only once they have moved. For the states that count it found none more than 0.03 eV lower.", "With r²SCAN, VASP also relaxed the states that are stable or nearly so in a larger supercell, of 160 atoms whose images lie 13.2 Å apart, and corrected them likewise. That changed their energies by −0.06 eV at 0, −0.11 eV at −1, −0.09 eV at −2 and 0.00 eV at −3. HSE06 wasn't run in that cell, and its energies at those charges are given the same changes. Any other charge takes the change of the nearest one that was repeated without a trapped carrier. Where its own hole is spread and not trapped, that state takes the change of the one without it.", "As the Fermi level rises through the gap, the defect's charge goes from +1 to 0, then −1, then −3. (+1/0) lies 0.16 eV above the valence-band top and 6.44 eV below the conduction-band bottom. (0/−1) lies 0.80 eV above the valence-band top and 5.80 eV below the conduction-band bottom. (−1/−3) lies 6.18 eV above the valence-band top and 0.41 eV below the conduction-band bottom. It takes more than one electron at once (negative U), and there the charge −2 lies 0.68 eV higher.", "Counting from the valence-band top, the study from r²SCAN's energies, in HSE06's gap of 6.62 eV on r²SCAN's structure, has (0/−1) at 1.39 eV; (−1/−3) at 6.24 eV. That study's energy at a charge of 0 isn't plain r²SCAN's, whose self-interaction tends to spread a carrier. The trapped hole's energy is taken from its orbital, as calculated in the same structure without that carrier.", "At a charge of −1, it has 1 O at 1.89 Å and 3 N at 1.99 to 2.02 Å, where Si had 1 O at 1.62 Å and 3 N at 1.72 Å. At a charge of 0, with one unpaired electron and 71% of the atoms' spin on one N, it has 1 O at 1.87 Å and 3 N at 1.97 to 2.19 Å, where Si had 1 O at 1.62 Å and 3 N at 1.72 Å, and lies 0.4 Å off the site. At a charge of +1, with two unpaired electrons and 68% of the atoms' spin on two N, it has 1 O at 1.85 Å and 3 N at 1.97 to 2.15 Å, where Si had 1 O at 1.62 Å and 3 N at 1.72 Å, and lies 0.4 Å off the site. At a charge of −3, it has 3 N at 2.03 to 2.09 Å and 1 O at 2.05 Å, where Si had 1 O at 1.62 Å and 3 N at 1.72 Å, and lies 0.5 Å off the site, and one O atom has moved 1.8 Å off its site.", "The defect's own relaxation in HSE06 gained 0.43 eV at +1, 0.01 eV at 0, 0.02 eV at −1, 0.02 eV at −2, 0.01 eV at −3, 0.01 eV at −4 and 0.02 eV at −5. With self-interaction taken out, the study in r²SCAN traps a hole 1.39 eV from the valence-band top, at a charge of 0. Methods can differ by half an eV or more on such a carrier, even on one structure.", "At a charge of 0 the defect can capture an electron from the conduction-band bottom, which frees 5.80 eV. The atoms then move, by 2.0 amu^½ Å in mass-weighted distance, and give 1.20 eV to phonons, so the emission peaks at 4.60 eV. Of that relaxation, 0.30 eV is the correction for the cell's size, mostly for the ions' polarisation beyond it. The motion and its forces are only those within the cell. By the forces that set off that motion, the phonons' mean energy is 86 meV, and so the Huang–Rhys factor is 14. That makes the band 0.76 eV wide at half its height in the cold, and 0.78 eV at 300 K. The two states' parabolas cross 4.4 eV up, which is the classical barrier to capture without light. Any error in HSE06's gap passes into these energies. Stiff modes rule the phonons' mean energy, so the Huang–Rhys factor is a lower bound. This hybrid's light, as it's calculated here, wasn't checked against measurement.", "Where Sc has a partly filled d or f shell, its levels are less sure, since its starting structures and spins come from semilocal functionals, and a hybrid too can misplace such a shell.", "No starting structure put a second hole into the first one's distortion, so a state with two may lie lower than any here, which would deepen its level or add one.", "HSE06 often makes so wide a gap too narrow, by a few tenths of an eV or, in the widest, by over 2 eV, so levels may lie further from one edge or both than is given, and one just inside the true gap may be missed.", "The search can miss holes that are trapped on separate anions, and the hybrid was given a further start for them only where its notes say so, on one choice of atoms. So a state with several holes may lie lower than any here, by some tenths of an eV or more, which would move or add levels on the valence band's side."], "on DD-RSH-CAM": ["Our DFT code then relaxed the perfect cell and eight of the defect's structures in DD-RSH-CAM, on the same lattice. The perfect cell's atoms moved by up to 0.09 Å, which gained 0.27 eV, and the defect's structures were given the same moves beforehand. The valence-band top and the gap of 8.13 eV are DD-RSH-CAM's by our DFT code for the crystal's own cell, whose atoms were relaxed likewise, but on a k-mesh and with its symmetry kept. That narrowed the gap by 0.09 eV. DD-RSH-CAM's share of exact exchange falls from 100% at short range to 31% at long range, which is the inverse of the crystal's electronic permittivity, and is half way between at 0.3 Å.", "At each structure's end our DFT code searched for a lower electronic state, with the net spin free. The atoms were held in that search, so it can miss a state that is lower only once they have moved. For the states that count it found none more than 0.03 eV lower.", "With r²SCAN, VASP also relaxed the states that are stable or nearly so in a larger supercell, of 160 atoms whose images lie 13.2 Å apart, and corrected them likewise. That changed their energies by −0.06 eV at 0, −0.11 eV at −1, −0.09 eV at −2 and 0.00 eV at −3. DD-RSH-CAM wasn't run in that cell, and its energies at those charges are given the same changes. Any other charge takes the change of the nearest one that was repeated without a trapped carrier. Where its own hole is spread and not trapped, that state takes the change of the one without it.", "As the Fermi level rises through the gap, the defect's charge goes from +1 to 0, then −1, then −3. (+1/0) lies 1.18 eV above the valence-band top and 6.95 eV below the conduction-band bottom. (0/−1) lies 1.91 eV above the valence-band top and 6.21 eV below the conduction-band bottom. (−1/−3) lies 7.36 eV above the valence-band top and 0.77 eV below the conduction-band bottom. It takes more than one electron at once (negative U), and there the charge −2 lies 0.74 eV higher.", "Counting from the valence-band top, the study from r²SCAN's energies, in HSE06's gap of 6.6 eV, has (0/−1) at 1.39 eV; (−1/−3) at 6.24 eV. That puts (0/−1) 5.23 eV and (−1/−3) 0.38 eV below HSE06's conduction-band bottom. That study's energy at a charge of 0 isn't plain r²SCAN's, whose self-interaction tends to spread a carrier. The trapped hole's energy is taken from its orbital, as calculated in the same structure without that carrier.", "At a charge of −1, it has 1 O at 1.88 Å and 3 N at 1.99 to 2.02 Å, where Si had 1 O at 1.61 Å and 3 N at 1.72 Å. At a charge of 0, with one unpaired electron and 76% of the atoms' spin on one N, it has 1 O at 1.86 Å and 3 N at 1.97 to 2.19 Å, where Si had 1 O at 1.61 Å and 3 N at 1.72 Å, and lies 0.4 Å off the site. At a charge of +1, with two unpaired electrons and 75% of the atoms' spin on two N, it has 1 O at 1.83 Å and 3 N at 1.96 to 2.16 Å, where Si had 1 O at 1.61 Å and 3 N at 1.72 Å, and lies 0.4 Å off the site. At a charge of −3, it has 3 N at 2.04 to 2.10 Å and 1 O at 2.05 Å, where Si had 1 O at 1.61 Å and 3 N at 1.72 Å, and lies 0.5 Å off the site, and one O atom has moved 1.8 Å off its site.", "The defect's own relaxation in DD-RSH-CAM gained 0.75 eV at +1, 0.04 eV at 0, 0.03 eV at −1, 0.04 eV at −2, 0.16 eV at −3, 0.15 eV at −4 and 0.19 eV at −5. With self-interaction taken out, the study in r²SCAN traps a hole 1.39 eV from the valence-band top, at a charge of 0. Methods can differ by half an eV or more on such a carrier, even on one structure.", "At a charge of 0 the defect can capture an electron from the conduction-band bottom, which frees 6.21 eV. The atoms then move, by 2.0 amu^½ Å in mass-weighted distance, and give 1.31 eV to phonons, so the emission peaks at 4.90 eV. Of that relaxation, 0.30 eV is the correction for the cell's size, mostly for the ions' polarisation beyond it. The motion and its forces are only those within the cell. By the forces that set off that motion, the phonons' mean energy is 89 meV, and so the Huang–Rhys factor is 15. That makes the band 0.80 eV wide at half its height in the cold, and 0.83 eV at 300 K. The two states' parabolas cross 4.6 eV up, which is the classical barrier to capture without light. Any error in DD-RSH-CAM's gap passes into these energies. Stiff modes rule the phonons' mean energy, so the Huang–Rhys factor is a lower bound. This hybrid's light, as it's calculated here, wasn't checked against measurement.", "Where Sc has a partly filled d or f shell, its levels are less sure, since its starting structures and spins come from semilocal functionals, and a hybrid too can misplace such a shell.", "No starting structure put a second hole into the first one's distortion, so a state with two may lie lower than any here, which would deepen its level or add one.", "In our tests on oxides of Zn, Cd or main-group metals, DD-RSH-CAM's gap was usually wider than the measured one, in nine of them by 0.7 eV on average. So this gap may be too wide, and levels may lie nearer one edge or both than is given.", "The search can miss holes that are trapped on separate anions, and the hybrid was given a further start for them only where its notes say so, on one choice of atoms. So a state with several holes may lie lower than any here, by some tenths of an eV or more, which would move or add levels on the valence band's side."]}, "run_times": ["HSE06 single point, with a search for lower states, in our DFT code, 2 runs (80 atoms): 147 to 199 s each on 8 vCPUs (AMD EPYC).", "HSE06 relaxation, with a search for lower states, in our DFT code, 3 runs (80 atoms): 94 to 370 s each on 8 vCPUs (AMD EPYC, Intel Xeon).", "HSE06 band edges of the host in our DFT code (10 atoms): 11 s on 16 vCPUs (AMD EPYC).", "HSE06 relaxation of the host's own cell in our DFT code (10 atoms): 100 s on 8 vCPUs (Intel Xeon).", "HSE06 band edges of the host in our DFT code (10 atoms): 27 s on 8 vCPUs (Intel Xeon).", "HSE06 relaxation, with a search for lower states, in our DFT code, 6 runs (80 atoms): 13 to 25 s each on one H200.", "DD-RSH-CAM single point, with a search for lower states, in our DFT code, 2 runs (80 atoms): 120 to 254 s each on 8 vCPUs (AMD EPYC).", "DD-RSH-CAM relaxation, with a search for lower states, in our DFT code, 2 runs (80 atoms): 207 to 1,412 s each on 8 vCPUs (AMD EPYC, Intel Xeon).", "DD-RSH-CAM band edges of the host in our DFT code (10 atoms): 16 s on 16 vCPUs (AMD EPYC).", "DD-RSH-CAM relaxation of the host's own cell in our DFT code (10 atoms): 52 s on 8 vCPUs (AMD EPYC).", "DD-RSH-CAM band edges of the host in our DFT code (10 atoms): 79 s on 8 vCPUs (Intel Xeon).", "DD-RSH-CAM relaxation, with a search for lower states, in our DFT code, 7 runs (80 atoms): 23 to 43 s each on one H200.", "HSE06 single point of a reference in our DFT code, 2 runs (2 atoms): 11 to 34 s each on 8 vCPUs (AMD EPYC).", "r²SCAN single point, with a search for lower states, in our DFT code, 4 runs (80 atoms): 37 to 199 s each on 8 vCPUs (AMD EPYC, Intel Xeon).", "r²SCAN single point of a reference in our DFT code, 2 runs (2 atoms): 3 to 11 s each on 8 vCPUs (AMD EPYC).", "G₀W₀ of the host in our DFT code (10 atoms): 10 s on 16 vCPUs (AMD EPYC).", "G₀W₀ of a doped supercell in our DFT code, 2 runs (80 atoms): 111 to 252 s each on 16 vCPUs (Intel Xeon)."]}